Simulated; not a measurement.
{"material": "AlN with Gd on 8.33% of the cation sites, as a (0001) film at 0% biaxial strain", "wanted": "its permittivity, stiffness and piezoelectric constants", "series": ["AlN with 4 X on cation sites, in a cell of 48 formula units, as a film at 0% strain: the element X changes", "AlN with n Gd on cation sites, in a cell of 48 formula units, as a film at 0% strain: the number n changes", "AlN with 4 Gd on cation sites, in a cell of 48 formula units, as a film: the strain changes"], "method": "Plane-wave PAW DFT in our DFT code, at 0 K, in a neutral periodic cell of 48 formula units, Al44Gd4N48, with a smooth cutoff centred at 570 eV (510 in HSE06). Structures were searched with the learned potential PET-MAD, and relaxed on the forces of r²SCAN+rVV10. The cations are in one fixed quasi-random arrangement. The film is a bulk cell with no surfaces, whose plane is held at this strain from the same composition's stress-free wurtzite phase (positive is tensile). Its height is free. The 4f shell of Gd is held in the core. Values in r²SCAN, PBEsol and LDA are each relaxed again in that functional, on its own lattice. Gaps are between the last filled and the first empty level on four k-points that include Γ, after a search for lower electronic states, and HSE06's are on the r²SCAN+rVV10 structures. Optical permittivities and Born charges are by perturbation theory, on k-points that our DFT code refines. The ions' harmonic response, the stiffness and the Berry phases are by finite differences on the k-point (¼, ¼, ¼).", "definitions": "Permittivities are relative and at fixed strain, stiffnesses are at fixed field, and piezoelectric constants are the proper ones. All are those of one domain, with no part from moving walls, hopping defects or a change of phase. Axis 3 is c, from a cation to the anion that it bonds along c, and the tensors are averaged about it. d33f = e33/C33 and e31f = e31 − e33·C13/C33 are a clamped film's, kt² = e33²/(e33² + ε₀·ε33·C33), and the sound speed is the longitudinal one at open circuit. Stiffnesses are the slopes of the stress in the strained state, and C13 is that of σ3. The effective polar frequency is that at which one vibration with all the Born charges' strength would give the ions' part of the permittivity. The shifts are means along axis 3, for a field or a strain along it, and linearity is tested only there. Coordinations are Hoppe's effective ones.", "known_errors": ["Mean errors of r²SCAN+rVV10 against measurements at room temperature, with marks that were set beforehand: undoped wurtzites' stiffness, 5% on 15 values (mark 10%); undoped wurtzites' piezoelectric constants, 17% on 6 values (mark 20%); undoped wurtzites' static permittivity, 8% on 5 values (mark 15%); AlScN's stiffness, 5% on 14 values (mark 10%) and 8% on 6 changes with doping (mark 50%); AlScN's piezoelectric constants e, 10% on 11 values (mark 20%) and 22% on 2 changes with doping (mark 50%); AlScN's piezoelectric constants d, 13% on 7 values (mark 30%); d33 in wurtzite alloys other than AlScN, 57% on 4 values (mark 30%), which misses; their gain in d33, 37% on 6 changes with doping (mark 50%); AlN alloys' coupling, 36% on 7 values (mark 30%) and 65% on 2 changes with doping (mark 50%), which misses; AlN alloys' sound speed, 6% on 5 values (mark 7%) and 20% on 3 changes with doping (mark 50%); AlN alloys' static permittivity, 19% on 8 values (mark 20%); wurtzites' optical permittivity, 12% on 11 values (mark 10%) and 37% on 5 changes with doping (mark 50%), which misses.", "For AlN and its alloys alone, the sizes were off by these amounts: static permittivity −35 to +15% (9 values); constants e −13 to +24% (14 values); constants d −22 to +28% (9 values); coupling −4 to +94% (7 values); stiffness −16 to +14% (19 values); optical permittivity −6 to −3% (3 values).", "Most alloys' measured values are films' or resonators', and laboratories differ by up to about half, so that error may not all be the method's. Strained films, GaN's piezoelectric constants and hosts other than AlN, GaN and ZnO weren't checked against measurements.", "Against denser k-meshes, in three alloys, the semilocal permittivities, stiffnesses and e33 moved by 0.2% at most, and the shears' e by under 2%.", "In 8 polar cells VASP, along our DFT code's patterns of shifts, differed on average by 12.6% in the ions' part of ε33, 1.2% in e33 and 0.3% in C33.", "In 12 nitride alloys, the standard deviation between two or three quasi-random arrangements was 0 to 8% in e33, 1 to 12% in d33f and 0 to 5% in ε33."], "phases": {"wurtzite": {"static_permittivity_33": {"r²SCAN+rVV10": 10.3, "r²SCAN": 10.33, "PBEsol": 11.0, "LDA": 10.73}, "static_permittivity_11": {"r²SCAN+rVV10": 8.57, "r²SCAN": 8.59, "PBEsol": 9.09, "LDA": 8.9}, "optical_permittivity_33": {"r²SCAN+rVV10": 4.69, "r²SCAN": 4.67, "PBEsol": 5.11, "LDA": 5.02}, "optical_permittivity_11": {"r²SCAN+rVV10": 4.53, "r²SCAN": 4.51, "PBEsol": 4.92, "LDA": 4.84}, "e33_C_per_m2": {"r²SCAN+rVV10": 1.61, "r²SCAN": 1.56, "PBEsol": 1.71, "LDA": 1.77}, "e31_C_per_m2": {"r²SCAN+rVV10": -0.64, "r²SCAN": -0.61, "PBEsol": -0.67, "LDA": -0.7}, "e15_C_per_m2": {"r²SCAN+rVV10": -0.35, "r²SCAN": -0.33, "PBEsol": -0.37, "LDA": -0.39}, "d33f_pm_per_V": {"r²SCAN+rVV10": 4.82, "r²SCAN": 4.69, "PBEsol": 5.56, "LDA": 5.52}, "e31f_C_per_m2": {"r²SCAN+rVV10": -1.19, "r²SCAN": -1.14, "PBEsol": -1.31, "LDA": -1.36}, "thickness_coupling_kt2_percent": {"r²SCAN+rVV10": 7.9, "r²SCAN": 7.4, "PBEsol": 8.9, "LDA": 9.3}, "C33_GPa": {"r²SCAN+rVV10": 334, "r²SCAN": 334, "PBEsol": 307, "LDA": 321}, "C11_GPa": {"r²SCAN+rVV10": 354, "r²SCAN": 353, "PBEsol": 331, "LDA": 346}, "C12_GPa": {"r²SCAN+rVV10": 140, "r²SCAN": 137, "PBEsol": 135, "LDA": 143}, "C13_GPa": {"r²SCAN+rVV10": 114, "r²SCAN": 112, "PBEsol": 114, "LDA": 120}, "C44_GPa": {"r²SCAN+rVV10": 107, "r²SCAN": 107, "PBEsol": 98, "LDA": 101}, "sound_speed_along_c_km_per_s": {"r²SCAN+rVV10": 9.61, "r²SCAN": 9.59, "PBEsol": 9.28, "LDA": 9.41}, "gap_eV": {"r²SCAN+rVV10": 4.07, "r²SCAN": 4.09, "PBEsol": 3.39, "LDA": 3.61, "HSE06": 4.82}, "lattice_constants_A": {"r²SCAN+rVV10": [3.169, 5.035], "r²SCAN": [3.173, 5.043], "PBEsol": [3.176, 5.039], "LDA": [3.151, 4.999]}, "what_explains_them_in_r²SCAN+rVV10": {"c_over_a": 1.589, "mean_u": 0.3839, "least_and_most_buckling_of_a_column_A": [0.4, 0.65], "volume_per_cation_site_A3": 21.89, "density_g_per_cm3": 3.933, "by_element": {"Al": {"coordination": 4.0, "bond_A": 1.9, "bader_charge_e": 2.49, "born_charge_11_33_e": [2.56, 2.71], "shift_against_N_pm_per_MV_per_cm": 0.23, "shift_against_N_pm_per_percent_of_strain": 0.88}, "Gd": {"coordination": 4.1, "bond_A": 2.219, "bader_charge_e": 1.87, "born_charge_11_33_e": [3.18, 3.34], "shift_against_N_pm_per_MV_per_cm": 0.36, "shift_against_N_pm_per_percent_of_strain": 2.51}, "N": {"coordination": 3.8, "bond_A": 1.907, "bader_charge_e": -2.44, "born_charge_11_33_e": [-2.61, -2.76]}}, "mean_stress_in_the_plane_GPa": 0.0, "effective_polar_frequency_11_33_per_cm": [632, 567], "ions'_part_of_the_permittivity_33": {"linear": 5.62, "between fields of ±1 MV/cm": 5.61}, "with_the_ions_clamped": {"e33_C_per_m2": -0.48, "C33_GPa": 438}, "ions'_part_of_e33_C_per_m2": {"linear": 2.09, "between strains of ±0.5%": 2.1}}}}, "changes": {"from": "AlN with Gd on 8.33% of the cation sites, stress-free", "the wurtzite phase's static permittivity along c": {"r²SCAN+rVV10": 0.0, "r²SCAN": 0.0, "PBEsol": 0.0, "LDA": 0.0, "methods_agree_on_the_sign": "too close to tell"}, "the wurtzite phase's e33, in C/m²": {"r²SCAN+rVV10": 0.0, "r²SCAN": 0.0, "PBEsol": 0.0, "LDA": 0.0, "methods_agree_on_the_sign": "too close to tell"}, "the wurtzite phase's d33 with its plane clamped, in pm/V": {"r²SCAN+rVV10": 0.0, "r²SCAN": 0.01, "PBEsol": 0.0, "LDA": 0.01, "methods_agree_on_the_sign": "too close to tell"}, "the wurtzite phase's thickness coupling kt², in %": {"r²SCAN+rVV10": 0.0, "r²SCAN": 0.0, "PBEsol": 0.0, "LDA": 0.0, "methods_agree_on_the_sign": "too close to tell"}, "the wurtzite phase's C33, in GPa": {"r²SCAN+rVV10": 0, "r²SCAN": 0, "PBEsol": 0, "LDA": 0, "methods_agree_on_the_sign": "too close to tell"}}, "r²SCAN+rVV10_structure_of_the_wurtzite_phase": {"cell_A": [[9.506, 0.0, 0.0], [0.0, 10.977, 0.0], [0.0, 0.0, 10.071]], "fractional_positions": {"Al": "0.9984 0.0028 0.0002; 0.1645 0.2507 0.9988; 0.0016 0.1670 0.2504; 0.1560 0.4147 0.2455; 0.9929 0.9991 0.5004; 0.1586 0.2524 0.4993; 0.9995 0.1670 0.7492; 0.1606 0.4185 0.7558; 0.9977 0.5011 0.9999; 0.1636 0.7496 0.0011; 0.0034 0.6679 0.2500; 0.1581 0.9160 0.2442; 0.9920 0.4977 0.5013; 0.1576 0.7549 0.5000; 0.0013 0.6653 0.7500; 0.1611 0.9158 0.7584; 0.3319 0.0004 0.0018; 0.5009 0.2459 0.0080; 0.3290 0.1735 0.2457; 0.5086 0.4065 0.2469; 0.5080 0.2435 0.4926; 0.3303 0.1595 0.7555; 0.3303 0.5026 0.0111; 0.4951 0.7532 0.9935; 0.3276 0.6811 0.2473; 0.5020 0.9210 0.2428; 0.5068 0.7546 0.5088; 0.3258 0.6725 0.7545; 0.5012 0.9171 0.7577; 0.6693 0.0008 0.9990; 0.8341 0.2490 0.9996; 0.6714 0.1627 0.2494; 0.8373 0.4096 0.2512; 0.6761 0.9958 0.4989; 0.8335 0.2480 0.4991; 0.6685 0.1573 0.7475; 0.8398 0.4151 0.7518; 0.6704 0.4955 0.0031; 0.8402 0.7541 0.9956; 0.8402 0.9215 0.2492; 0.6802 0.4979 0.5057; 0.8365 0.7505 0.5081; 0.6728 0.6700 0.7514; 0.8364 0.9174 0.7511", "Gd": "0.3339 0.9996 0.4922; 0.4994 0.4090 0.7502; 0.3299 0.5032 0.4792; 0.6659 0.6708 0.2470", "N": "0.0001 0.0063 0.1877; 0.1632 0.2516 0.1860; 0.9981 0.1629 0.4419; 0.1349 0.4066 0.4297; 0.0003 0.0017 0.6916; 0.1677 0.2508 0.6928; 0.9998 0.1675 0.9384; 0.1654 0.4177 0.9471; 0.9955 0.5026 0.1883; 0.1624 0.7506 0.1879; 0.9976 0.6627 0.4424; 0.1379 0.9095 0.4297; 0.9997 0.4991 0.6918; 0.1620 0.7545 0.6914; 0.0011 0.6653 0.9383; 0.1634 0.9165 0.9480; 0.3294 0.0041 0.1988; 0.5025 0.2416 0.1939; 0.3298 0.1953 0.4301; 0.5306 0.4056 0.4405; 0.3289 0.9936 0.7155; 0.4982 0.2167 0.6781; 0.3330 0.1685 0.9454; 0.4964 0.4156 0.9705; 0.3327 0.5030 0.2087; 0.4764 0.7650 0.1756; 0.3340 0.7023 0.4348; 0.5298 0.9065 0.4285; 0.3103 0.5125 0.7001; 0.4988 0.7508 0.7000; 0.3296 0.6671 0.9436; 0.5017 0.9205 0.9445; 0.6713 0.9994 0.1871; 0.8366 0.2459 0.1902; 0.6729 0.1594 0.4384; 0.8348 0.4126 0.4406; 0.6695 0.9930 0.6905; 0.8315 0.2486 0.6904; 0.6665 0.1674 0.9391; 0.8350 0.4141 0.9403; 0.6731 0.4780 0.1866; 0.8584 0.7641 0.1813; 0.6694 0.6647 0.4688; 0.8354 0.9129 0.4405; 0.6901 0.5087 0.6924; 0.8389 0.7533 0.6971; 0.6680 0.6668 0.9485; 0.8346 0.9197 0.9387"}}, "run_times": ["one phase's search with PET-MAD, and its r²SCAN+rVV10 relaxations in our DFT code (96 atoms): 149 s on 4 vCPUs (AMD EPYC).", "one phase's search with PET-MAD, and its r²SCAN+rVV10 relaxations in our DFT code (96 atoms): 120 s on 8 vCPUs (AMD EPYC).", "one phase's r²SCAN+rVV10 relaxations in our DFT code as a clamped film, with starts and steps from PET-MAD (96 atoms): 140 s on 8 vCPUs (AMD EPYC).", "r²SCAN+rVV10 relaxations and responses to fields and strains, for 1 phase, in our DFT code (96 atoms): 671 s on 16 vCPUs (Intel Xeon).", "the phases relaxed again in r²SCAN, in our DFT code, with steps from PET-MAD (96 atoms): 107 s on 8 vCPUs (AMD EPYC).", "r²SCAN relaxations and responses to fields and strains, for 1 phase, in our DFT code (96 atoms): 259 s on 16 vCPUs (AMD EPYC).", "the phases relaxed again in PBEsol, in our DFT code, with steps from PET-MAD (96 atoms): 41 s on 8 vCPUs (AMD EPYC).", "PBEsol relaxations and responses to fields and strains, for 1 phase, in our DFT code (96 atoms): 425 s on 16 vCPUs (AMD EPYC).", "the phases relaxed again in LDA, in our DFT code, with steps from PET-MAD (96 atoms): 36 s on 8 vCPUs (AMD EPYC).", "LDA relaxations and responses to fields and strains, for 1 phase, in our DFT code (96 atoms): 192 s on 16 vCPUs (AMD EPYC).", "HSE06 single points in our DFT code, with a search for lower electronic states (96 atoms): 9 s on one H200."]}